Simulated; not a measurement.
{"title": "A matched pair for the selective deposition of Mo: Mo(NtBu)₂(NMe₂)₂, with no inhibitor, on Mo(110) and on HfO₂", "precursor": "Mo(NtBu)₂(NMe₂)₂ [bis(tert-butylimido)bis(dimethylamido)molybdenum]", "co-reactant": "H₂ [hydrogen]", "series": ["Selective deposition: each precursor, with no inhibitor, on two surfaces. The first is bare Mo(110), and the second is amorphous HfO₂ with 6.7 OH per nm²", "Selective deposition: Mo(NtBu)₂(NMe₂)₂ [bis(tert-butylimido)bis(dimethylamido)molybdenum], with no inhibitor, on two surfaces. The first is bare Mo(110), and the second is each member in turn"], "method": "Plane-wave PAW DFT, on periodic slabs. Learned potentials quenched any glass and proposed the poses and paths, and r²SCAN+rVV10 refined the lowest, so it gives the structures, bond lengths and charges. The other functionals' energies are single points on those structures, with hybrids only where the slab has a gap. A lower pose or path may exist, and only a few sorts of first reaction were searched.", "known_errors": "Such calculations failed our test of whether they predict a measured selectivity. A kinetic rule, which we fixed beforehand, turned their energies into a call of growth on one surface, on the other, or with no selectivity. It was right for 22 of 50 published cases (44%), where always saying “no selectivity” is right for 25. Of the 25 selective cases it got 6 and had 3 backwards, and it called 9 of the other 25 selective. Where all the functionals agreed it was right for 19 of 38. On 24 further cases it got 11, as does that same guess. This tests the slabs, the energies and that rule together, and says nothing of any one energy's accuracy. The simpler comparisons of rates that are given here weren't tested themselves, and neither they nor the methods' agreement should be read as a forecast of whether or where a film grows. Each surface is one small, ideal patch, which is taken to stay as it is. A rate is that of the most reactive site that was found, however scarce, so a face with few such sites can seem as reactive as one with many. Steps, grain boundaries, dirt, later reactions, the precursor's decomposition in the gas and the growth of nuclei are left out, so a ratio of first steps' rates isn't a film's selectivity. This method's transition states missed our check against measurements: r²SCAN+rVV10 put 18 of 19, mostly of small molecules on silicon and metals, lower against the gas than experiments do, and was off by 0.38 eV on average (76% of their mean size, or 3.7 decades in a rate at 250 °C), and rev-vdW-DF2 by 0.30 eV (59%). A second check judged r²SCAN+rVV10's mean errors by pass marks that we fixed beforehand. Its measurements are mostly of small molecules, and its desorptions mostly of weakly bound ones, near 200 K. The 55 free-energy barriers to desorption from metals were 22% off, mostly too high, which passes, but is no better than guessing one value for all (rev-vdW-DF2 was 30% off, mostly too low, and misses). Without Au and Ag r²SCAN+rVV10's error is 32%, which would miss. The 31 on bare oxides and graphite were 18% off, which passes (rev-vdW-DF2 was 29% off, and misses). The 20 prefactors of desorption were 1.5 decades off, mostly too high, which only just passes, but is no better than guessing one value for all. The 16 free-energy barriers to a first reaction on metals were 26% off, mostly too low, which misses (rev-vdW-DF2 was 26% off, mostly too low, and misses). The 14 free-energy barriers to a layer's decomposition on metals were 51% off, mostly too high, which misses, and is no better than guessing one value for all (rev-vdW-DF2 was 50% off, and misses). The worst was four times too high, in a perfect layer that left its fragments no free site, and 3 more layers gave no value. The 10 chances that a precursor reacts at a collision were 4.2 decades off, too high in 8, which misses, and is no better than guessing one value for all (rev-vdW-DF2 was 4.0 decades off, too high in 8, and misses). About half of those references are our estimates from the dose that saturates a face, whereas the calculation is for its best site. The 12 chances that H₂ or CH₄ reacts at a collision with a metal were 1.6 decades off, too high in 12, which passes (rev-vdW-DF2 was 1.0 decades off, too high in 10, and passes). The 43 full layers' densities were 27% off, which misses. On metals the outcome was right for 42 of 43 molecules that react on heating, and 18 of 27 that leave whole, which misses. Another 5 of its slowest cases hadn't ended. No rate was checked for a precursor of Mo, Ru or Hf, on a native oxide, or for any precursor on a layer.", "definitions": "Energies are electronic ones, in eV, with no zero-point term. A binding energy, a top and a reaction energy count from the surface and the molecule apart, and are negative where they lie lower. A reaction's top is its highest saddle, or what stands in for one, and its products may lie higher still. Its barrier is that top above the whole molecule's bound state, as it's given. No barrier was searched between that state and the gas or a path's start, so the desorption barrier is taken as the binding's size. A reaction's values are those of the site where its path was followed, and its product may lie lower at another. A table of the fastest reaction's rates takes each method's own fastest at each temperature. A star marks what is bound to the surface, and ·H a molecule or ligand that has taken up a hydrogen.", "rates": {"about": "Rates are by transition-state theory, from each named method's energies on r²SCAN+rVV10's structures, with a value for each temperature. The spread is the range of the methods' logarithms. rev-vdW-DF2 and optB88-vdW are close kin, so their agreement shows little. Gases are ideal, with their translation, rigid rotation, symmetry number and spin. Calculated vibrations are r²SCAN+rVV10's harmonic ones, of the whole molecule and of the surface's light atoms that it engages. A small imaginary one counts as real, and any under 50 cm⁻¹ is raised to that. Estimated vibrations come from a rule of ours, which turns a gas's rigid motions into soft vibrations and is fitted to calculated ones, so their prefactors are only typical ones. On 919 calculated states, most of them outside that fit, it misses the free energy's thermal part by 12% on average (about 13-fold in a rate at 280 °C), and by far more with bulky ligands, so it's shifted to match a like calculated state where there is one. Where H₂ meets a precursor's fragment, the estimate for a top or an added product is instead the median of the like calculated ones, which misses those by 7% on average. Every site is taken to cover 0.2 nm², to match the calculated one, to ignore its neighbours and to trap each molecule that strikes it while it's empty. Desorption follows from that by detailed balance. “At once” marks a constant over kT/h, about 10¹³ s⁻¹, where this theory fails and no spread is given. A reaction's rate is how fast an unreacted site is converted for good, if that were its only reaction. A product can fall back until its by-product leaves, or until a further step uses it up, which is assumed to take a second. Only the time that a site spends unreacted is counted, so a rate can exceed that step's. An H atom that splits off an arriving molecule on a metal is assumed not to return. The rate includes the wait for a molecule, so it can't exceed the collisions, and methods that all reach that limit may still differ on the barrier. Tunnelling, other conformers and a weakly bound molecule's free gliding are left out, so the spread isn't the whole error. These are single steps on an ideal face, and not rates of growth.", "celsius": [150, 250, 350], "pressures_Pa": {"precursor": 10, "co-reactant": 100}}, "surfaces": {"Mo(110)": {"is": "bare Mo(110)", "work_function_eV": {"r²SCAN+rVV10": 4.75}}, "HfO₂": {"is": "amorphous HfO₂ with 6.7 OH per nm²", "note": "This is one patch of 1.2 nm² of one glass, whose sites differ from each other and from other patches'.", "slab's_band_edges_from_the_vacuum_eV": {"r²SCAN+rVV10": {"highest_filled": -5.68, "lowest_empty": -1.39}, "HSE06-D3(BJ)": {"highest_filled": -6.37, "lowest_empty": -1.07}}}}, "precursor_on_the_clean_surfaces": {"Mo(110)": {"cell": "1.54 nm², 88 atoms before the gas, 3×3 k-points and 510 eV", "whole_molecule": {"held_by": "4 bonds between its N and the face's Mo and 4 bonds between its Mo and the face's Mo", "shortest_distances_Å": {"its N to the face's Mo": 1.97, "its Mo to the face's Mo": 2.65}, "its_most_stretched_bond": "Mo–N, by 18%", "bader_charge_of_the_bound_molecule_e": -1.7, "binding_energy_eV": {"r²SCAN+rVV10": -5.3, "rev-vdW-DF2": -4.66, "optB88-vdW": -4.65, "spread": "0.65 eV (12%)"}, "vibrations": "calculated", "desorption": {"log10_prefactor_per_second_at_250_C": 24.0, "log10_rate_constant_per_second": {"r²SCAN+rVV10": [-39.7, -27.5, -19.2], "rev-vdW-DF2": [-32.1, -21.3, -14.1], "optB88-vdW": [-31.9, -21.2, -14.0], "spread": [7.8, 6.3, 5.2]}}}, "fastest_reaction_by_r²SCAN+rVV10_at_250_C": {"equation": "Mo(NtBu)₂(NMe₂)₂ → Mo(NtBu)(NMe₂)₂* + NtBu*", "sort": "scission of its Mo–NtBu bond", "lengths_at_its_top_Å": {"Mo–N, parting": 3.67}, "bader_charge_of_the_gas's_atoms_at_its_end_e": -1.91, "barrier_eV": {"r²SCAN+rVV10": 0.47, "rev-vdW-DF2": 0.46, "optB88-vdW": 0.43, "spread": "0.04 eV (9%)"}, "reaction_energy_eV": {"r²SCAN+rVV10": -6.19, "rev-vdW-DF2": -5.48, "optB88-vdW": -5.5, "spread": "0.71 eV (11%)"}, "vibrations": "calculated", "log10_prefactor_per_second_at_250_C": 13.8}, "log10_rate_of_the_fastest_reaction_per_site_per_second": {"r²SCAN+rVV10": [4.2, 4.1, 4.1], "rev-vdW-DF2": [4.2, 4.1, 4.1], "optB88-vdW": [4.2, 4.1, 4.1], "spread": [0.0, 0.0, 0.0]}, "other_reactions": [{"equation": "Mo(NtBu)₂(NMe₂)₂ → Mo(NtBu)₂(NMe₂)* + NMe₂*", "doubts": ["Some of these results are doubtful; see the notes after them."], "r²SCAN+rVV10": {"reaction_energy_eV": -5.79}, "notes_on_the_results": {"doubts": ["Its reaction energy is that of a lower form of the product, to which no way was calculated."]}}, {"equation": "Mo(NtBu)₂(NMe₂)₂ → C₁₂H₂₉MoN₄* + H*, by C–H scission", "doubts": ["Some of these results are doubtful; see the notes after them."], "r²SCAN+rVV10": {"reaction_energy_eV": -6.25}, "notes_on_the_results": {"doubts": ["Another proposed path, which might be lower, came to nothing in DFT.", "Its reaction energy is that of a lower form of the product, to which no way was calculated."]}}]}, "HfO₂": {"cell": "2.39 nm², 210 atoms before the gas, 1×1 k-points and 540 eV", "doubts": ["Some of these results are doubtful; see the notes after them."], "whole_molecule": {"held_by": "2 bonds between its N and the face's Hf and 1 bond between its Mo and the face's O", "shortest_distances_Å": {"its N to the face's Hf": 2.47, "its Mo to the face's O": 2.32}, "its_most_stretched_bond": "Mo–N, by 8%", "bader_charge_of_the_bound_molecule_e": 0.07, "binding_energy_eV": {"r²SCAN+rVV10": -1.7, "rev-vdW-DF2": -1.23, "optB88-vdW": -1.69, "HSE06-D3(BJ)": -1.81, "ωB97M-V": -1.87, "spread": "0.64 eV (38%)"}, "vibrations": "calculated", "desorption": {"log10_prefactor_per_second_at_250_C": 23.5, "log10_rate_constant_per_second": {"r²SCAN+rVV10": [4.8, 8.4, 10.8], "rev-vdW-DF2": [10.5, 13.0, "at once"], "optB88-vdW": [5.0, 8.5, 10.9], "HSE06-D3(BJ)": [3.5, 7.3, 9.9], "ωB97M-V": [2.9, 6.8, 9.5], "spread": [7.6, 6.2, null]}}}, "fastest_reaction_by_r²SCAN+rVV10_at_250_C": {"equation": "O–H* + Mo(NtBu)₂(NMe₂)₂ → O–Mo(NtBu)₂(NMe₂)* + HNMe₂", "sort": "exchange of its NMe₂ with the face's O–H", "lengths_at_its_top_Å": {"O–H, parting": 1.11, "H–N, forming": 1.44, "Mo–O, forming": 2.19}, "barrier_eV": {"r²SCAN+rVV10": 0.29, "rev-vdW-DF2": 0.19, "optB88-vdW": 0.24, "HSE06-D3(BJ)": 0.28, "ωB97M-V": 0.4, "spread": "0.21 eV (72%)"}, "reaction_energy_with_the_by_product_in_the_gas_eV": {"r²SCAN+rVV10": -1.35, "rev-vdW-DF2": -1.09, "optB88-vdW": -1.4, "HSE06-D3(BJ)": -1.58, "ωB97M-V": -1.4, "spread": "0.49 eV (36%)"}, "desorption_barrier_of_the_by_product_eV": {"r²SCAN+rVV10": 0.99, "rev-vdW-DF2": 0.82, "optB88-vdW": 0.98, "HSE06-D3(BJ)": 0.87, "ωB97M-V": 1.09, "spread": "0.27 eV (27%)"}, "vibrations": "calculated", "log10_prefactor_per_second_at_250_C": 13.3}, "log10_rate_of_the_fastest_reaction_per_site_per_second": {"r²SCAN+rVV10": [4.2, 4.1, 4.0], "rev-vdW-DF2": [4.1, 3.4, 2.0], "optB88-vdW": [4.2, 4.1, 4.0], "HSE06-D3(BJ)": [4.2, 4.1, 4.1], "ωB97M-V": [4.2, 4.1, 4.1], "spread": [0.1, 0.7, 2.1]}, "other_reactions": [{"equation": "O–H* + Mo(NtBu)₂(NMe₂)₂ → O–Mo(NtBu)(NHtBu)(NMe₂)₂*", "r²SCAN+rVV10": {"reaction_energy_eV": -2.09}, "notes_on_the_results": {"doubts": ["At 250 °C its product mostly falls back."]}}], "notes_on_the_results": {"doubts": ["D3's coefficients for Mo switch near these structures, by a step of about 0.13 eV for each such atom, so HSE06-D3(BJ)'s values are less sure."]}}}, "co_reactant_on_the_clean_surface": {"Mo(110)": {"cell": "1.12 nm², 64 atoms before the gas, 3×3 k-points and 510 eV", "whole_molecule": {"held_by": "2 bonds between its H and the face's Mo", "shortest_distances_Å": {"its H to the face's Mo": 1.88}, "its_most_stretched_bond": "H–H, by 17%", "bader_charge_of_the_bound_molecule_e": -0.17, "binding_energy_eV": {"r²SCAN+rVV10": -0.5, "rev-vdW-DF2": -0.4, "optB88-vdW": -0.35, "spread": "0.15 eV (30%)"}, "vibrations": "calculated", "desorption": {"log10_prefactor_per_second_at_250_C": 14.5, "log10_rate_constant_per_second": {"r²SCAN+rVV10": [9.2, 10.2, 10.9], "rev-vdW-DF2": [10.3, 11.1, 11.7], "optB88-vdW": [10.9, 11.6, 12.1], "spread": [1.7, 1.4, 1.2]}}}, "fastest_reaction_by_r²SCAN+rVV10_at_250_C": {"equation": "H₂ → H* + H*", "sort": "scission of its H–H bond", "lengths_at_its_top_Å": {"H–H, parting": 1.06}, "bader_charge_of_the_gas's_atoms_at_its_end_e": -0.98, "barrier_eV": {"r²SCAN+rVV10": 0.05, "rev-vdW-DF2": 0.07, "optB88-vdW": 0.08, "spread": "0.03 eV"}, "top_eV": {"r²SCAN+rVV10": -0.45, "rev-vdW-DF2": -0.34, "optB88-vdW": -0.27, "spread": "0.18 eV (40%)"}, "reaction_energy_eV": {"r²SCAN+rVV10": -1.62, "rev-vdW-DF2": -1.41, "optB88-vdW": -1.33, "spread": "0.29 eV (18%)"}, "vibrations": "calculated"}, "log10_rate_of_the_fastest_reaction_per_site_per_second": {"r²SCAN+rVV10": [6.3, 6.2, 6.2], "rev-vdW-DF2": [6.3, 6.2, 6.1], "optB88-vdW": [6.2, 6.2, 6.1], "spread": [0.1, 0.0, 0.1]}}}, "co_reactant_on_what_the_precursor_leaves_at_250_C": {"HfO₂": {"the_fragment": "It's the product of O–H* + Mo(NtBu)₂(NMe₂)₂ → O–Mo(NtBu)₂(NMe₂)* + HNMe₂. The fragment is taken as given. By r²SCAN+rVV10 at 250 °C and 10 Pa it forms at 10^4.1 s⁻¹ for each site. An atom that is called the face's may be the fragment's.", "cell": "2.39 nm², 247 atoms before the gas, 1×1 k-points and 540 eV", "doubts": ["Some of these results are doubtful; see the notes after them."], "whole_molecule": {"held_by": "no bond or hydrogen bond, going by distances", "shortest_distances_Å": {"its H to the face's O": 2.57}, "bader_charge_of_the_bound_molecule_e": -0.01, "binding_energy_eV": {"r²SCAN+rVV10": -0.08, "rev-vdW-DF2": -0.07, "optB88-vdW": -0.1, "HSE06-D3(BJ)": -0.1, "ωB97M-V": -0.09, "spread": "0.03 eV"}, "vibrations": "calculated", "desorption": {"log10_prefactor_per_second_at_250_C": 12.7, "log10_rate_constant_per_second": {"r²SCAN+rVV10": [12.9, 12.8, 12.8], "rev-vdW-DF2": [12.9, 12.9, 12.8], "optB88-vdW": [12.6, 12.6, 12.6], "HSE06-D3(BJ)": [12.6, 12.6, 12.6], "ωB97M-V": [12.7, 12.7, 12.7], "spread": [0.3, 0.3, 0.2]}}}, "fastest_reaction_by_r²SCAN+rVV10_at_250_C": {"equation": "Mo(NtBu)₂(NMe₂)* + H₂ → MoH(NtBu)₂* + HNMe₂", "sort": "transfer of its hydrogen to the fragment's NMe₂", "lengths_at_its_top_Å": {"H–H, parting": 0.97, "H–N, forming": 1.42, "Mo–H, forming": 1.87}, "barrier_eV": {"r²SCAN+rVV10": 1.27, "rev-vdW-DF2": 1.37, "optB88-vdW": 1.42, "HSE06-D3(BJ)": 1.47, "ωB97M-V": 1.4, "spread": "0.20 eV (16%)"}, "top_eV": {"r²SCAN+rVV10": 1.19, "rev-vdW-DF2": 1.29, "optB88-vdW": 1.32, "HSE06-D3(BJ)": 1.37, "ωB97M-V": 1.31, "spread": "0.18 eV (15%)"}, "reaction_energy_with_the_by_product_in_the_gas_eV": {"r²SCAN+rVV10": 0.87, "rev-vdW-DF2": 0.86, "optB88-vdW": 0.98, "HSE06-D3(BJ)": 0.74, "ωB97M-V": 0.66, "spread": "0.32 eV (37%)"}, "the_same_with_the_product_settled_to_a_lower_form_which_the_rates_do_not_use_eV": {"r²SCAN+rVV10": 0.41, "rev-vdW-DF2": 0.47, "optB88-vdW": 0.63, "HSE06-D3(BJ)": 0.25, "ωB97M-V": 0.14, "spread": "0.49 eV (120%)"}, "desorption_barrier_of_the_by_product_eV": {"r²SCAN+rVV10": 0.96, "rev-vdW-DF2": 0.84, "optB88-vdW": 0.96, "HSE06-D3(BJ)": 0.91, "ωB97M-V": 0.95, "spread": "0.12 eV (12%)"}, "vibrations": "calculated", "log10_prefactor_per_second_at_250_C": 9.2}, "log10_rate_of_the_fastest_reaction_per_site_per_second": {"r²SCAN+rVV10": [-11.7, -9.6, -7.6], "rev-vdW-DF2": [-12.1, -10.5, -8.4], "optB88-vdW": [-12.7, -10.8, -8.7], "HSE06-D3(BJ)": [-13.3, -11.0, -9.1], "ωB97M-V": [-13.8, -10.7, -8.6], "spread": [2.1, 1.4, 1.5]}, "other_reactions": [{"equation": "Mo(NtBu)₂(NMe₂)* + H₂ → MoH(NtBu)(NHtBu)(NMe₂)*", "r²SCAN+rVV10": {"top_eV": 1.23, "reaction_energy_eV": 0.0}, "notes_on_the_results": {"doubts": ["At 250 °C its product mostly falls back."]}}], "notes_on_the_results": {"doubts": ["D3's coefficients for Mo switch near these structures, by a step of about 0.11 eV for each such atom, so HSE06-D3(BJ)'s values are less sure."]}}}, "comparison": {"about": "These are calculated steps on ideal slabs, and no forecast of whether or where a film grows, even where the methods agree. A rule that we built on such steps called 22 of 50 published cases of selective deposition rightly (44%), where always saying “no selectivity” gets 25. What follows comes from the same states as the rates above. The precursor's uptake is how often an empty site gains it for at least a second. Where the bound molecule stays that long, every collision is assumed to count, less any that a calculated saddle before that state turns back. Otherwise it's the collisions times the chance of its likeliest reaction that leaves its central atom there. It has a range where a product can fall back or carry that atom off, or where the whole molecule, if it ignored its neighbours, would fill most sites but leaves within a second, as the further step that uses that state up takes a second or no time. Where r²SCAN+rVV10 has a by-product leave within that second, its calculated exit is the further step, and gives no range.", "log10_of_the_precursor's_uptake_on_Mo(110)_over_that_on_HfO₂": {"r²SCAN+rVV10": [0.0, 0.0, 0.0], "rev-vdW-DF2": [0.0, 0.7, 2.1], "optB88-vdW": [0.0, 0.0, 0.0], "spread": [0.0, 0.7, 2.1]}, "at_250_C": "By r²SCAN+rVV10, on Mo(110) the precursor binds by 5.3 eV and stays, and is assumed to be taken up at every collision, which is an upper limit, as any barrier on its way in is left out. On HfO₂ the precursor is taken up by reacting (O–H* + Mo(NtBu)₂(NMe₂)₂ → O–Mo(NtBu)₂(NMe₂)* + HNMe₂), at about 10^4 s⁻¹. Its calculated uptake is within tenfold on the two by all 3 methods. It's over 1 s⁻¹ on both by all 3 methods."}, "run_times": {"about": "Measured hours of all the calculations that this pair draws on, most of which other records share. A card is a GPU.", "programs": ["dft", "dft", "PET-MAD-S 1.6.0", "dft-python", "simple-dftd3 1.7"], "r²SCAN+rVV10": {"core_hours": 2736.68, "card_hours": 0.09}, "rev-vdW-DF2": {"core_hours": 129.65}, "optB88-vdW": {"core_hours": 110.87}, "HSE06-D3(BJ)": {"core_hours": 239.65, "card_hours": 0.02}, "ωB97M-V": {"core_hours": 1376.27, "card_hours": 0.05}, "searches, and other runs": {"core_hours": 986.45, "card_hours": 0.21}}}